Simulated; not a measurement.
{"formula": "Rb4BiF", "space_group": "Cmcm", "property": "orbital make-up of the electronic states", "method": {"name": "r²SCAN+rVV10, with Löwdin's projections of the states", "program": "our DFT code", "known_error": "In our tests on 61 crystals, our DFT code and VASP agreed within 0.05 eV on a centre and 1 point on a share nine times in ten, but another choice of orbitals often changes a share by 10 to 60% of itself, and typically moves a centre by 0.1 eV, or by 0.3 for an early metal's d and 0.7 for a metal's p."}, "notes": ["Our DFT code projects the states on free atoms' orbitals, made orthogonal by Löwdin's method, and our own script averages over energy, so counts and shares are approximate.", "A shell's centre is the mean energy of the middle 80% of its filled states, over all its element's atoms, and its marks are the means around their 10% and 90% points. Its count includes its share of the bonds, so a formally empty shell has one too.", "What a shell has below the lowest energy that is counted, as in the 2s bands of N, O and F, is left out, so its count can be short.", "Energies are from the valence-band top, and states are counted down to −12 eV, or −17 for Rb 4p and Bi 6s. A shell may have gaps between its marks, so its centre is a mean and needn't be a level. Weight in a distant band can pull a mark far out, and the centre too.", "The shares of the highest filled and the lowest empty state are means over any states that are degenerate with them. Those within 0.3 eV can differ, since a flatter band nearby can outweigh that state.", "These states are calculated without spin–orbit coupling, which would split Bi 6p and Rb 4p, and could mix or swap the make-up of the band edges.", "The remaining notes are on the crystal's structure and ground state.", "The ground state's two gaps alone don't show whether spin–orbit coupling has inverted the bands.", "Without spin–orbit coupling, the gap in r²SCAN+rVV10 of a compound of Pb, Bi or Po can be far wider than the real one, as it is in PbTe and Bi₂Te₃.", "With spin–orbit coupling a gap in r²SCAN+rVV10 is usually too narrow, unless the bands are inverted, so it needn't be nearer the real one than the gap without."], "caution": "Some of these results are doubtful; see the notes after them.", "structure": {"cell": {"a": 5.999, "b": 19.37, "c": 7.857}, "sites": [["Rb", "4a", 0, 0, 0], ["Rb", "4c", 0, 0.4244, 0.25], ["Rb", "8f", 0, 0.1898, 0.4993], ["Bi", "4c", 0, 0.6246, 0.25], ["F", "4c", 0, 0.9045, 0.25]], "relaxed_in": "r²SCAN+rVV10", "starting_structure": "a calculated one from the Alexandria database"}, "values": {"filled_shells": {"Rb 4p": {"electrons_per_atom": 6.0, "centre_eV": -12.5, "lower_mark_eV": -12.8, "upper_mark_eV": -12.2}, "Bi 6s": {"electrons_per_atom": 1.8, "centre_eV": -9.07, "lower_mark_eV": -9.1, "upper_mark_eV": -9.0}, "Bi 6p": {"electrons_per_atom": 4.6, "centre_eV": -0.51, "lower_mark_eV": -0.9, "upper_mark_eV": -0.2}, "F 2p": {"electrons_per_atom": 5.7, "centre_eV": -5.39, "lower_mark_eV": -5.5, "upper_mark_eV": -5.2}}, "shares_within_0.3_eV_of_the_valence_band_top_percent": {"Bi 6p": 91, "the rest": 9}, "shares_within_0.3_eV_of_the_conduction_band_bottom_percent": {"Bi 6p": 14, "Bi 6s": 12, "the rest": 73}, "shares_of_the_highest_filled_state_percent": {"Bi 6p": 95, "the rest": 5}, "shares_of_the_lowest_empty_state_percent": {"Bi 6s": 14, "Bi 6p": 2, "the rest": 84}}, "ground_state": {"method": "r²SCAN+rVV10", "program": "our DFT code", "energy_above_hull_meV_per_atom": 7, "magnetic_order": "none"}, "notes_on_the_results": {"notes": ["The highest energy at which Rb 4p holds most of the states is −12.08 eV, and the next band begins 2.90 eV above that.", "The rest of the states lies in shells that aren't named, such as most elements' outer s, or in no orbital, as between the atoms. At the conduction-band bottom it is so large that the named shells are a poor description. Most metals' empty p shells aren't projected on, so their neighbours' counts and shares take in part of that weight."]}, "run_times": {"this_property": ["Our DFT code, r²SCAN+rVV10 single point with density of states (12 atoms, 100 k-points, 700-point k-mesh for the density of states): 62 s on 16 vCPUs (Intel Xeon)."]}}